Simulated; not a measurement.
{"formula": "Zr3Cu4Si4", "space_group": "Immm", "property": "orbital make-up of the electronic states", "method": {"name": "r²SCAN, with Löwdin's projections of the states", "program": "our DFT code", "known_error": "In our tests on 61 crystals, our DFT code and VASP agreed within 0.05 eV on a centre and 1 point on a share nine times in ten, but another choice of orbitals often changes a share by 10 to 60% of itself, and typically moves a centre by 0.1 eV, or by 0.3 for an early metal's d and 0.7 for a metal's p."}, "notes": ["Our DFT code projects the states on free atoms' orbitals, made orthogonal by Löwdin's method, and our own script averages over energy, so counts and shares are approximate.", "A shell's centre is the mean energy of the middle 80% of its filled states, over all its element's atoms, and its marks are the means around their 10% and 90% points. Its count includes its share of the bonds, so a formally empty shell has one too.", "Energies are from the Fermi level, and states are counted down to −12 eV, or −17 for Zr 4d and Si 3p. A shell may have gaps between its marks, so its centre is a mean and needn't be a level. Weight in a distant band can pull a mark far out, and the centre too.", "Densities of states are of both spins, and are converged to about 5%, except beside narrow peaks and in dips. Those at the Fermi level are averaged over about 0.1 eV, so beside a steep edge they take in its tail.", "The rest of the states lies in shells that aren't named, such as most elements' outer s, or in no orbital, as between the atoms. Most metals' empty p shells aren't projected on, so their neighbours' counts and shares take in part of that weight.", "The remaining notes are on the crystal's structure and ground state.", "A crystal with this formula and space group has been made, but this one began from another, predicted structure, and needn't have the same arrangement of atoms."], "values": {"filled_shells": {"Zr 4d": {"electrons_per_atom": 3.2, "centre_eV": -2.36, "lower_mark_eV": -6.6, "upper_mark_eV": -0.4}, "Cu 3d": {"electrons_per_atom": 9.7, "centre_eV": -4.08, "lower_mark_eV": -5.2, "upper_mark_eV": -2.7}, "Si 3p": {"electrons_per_atom": 3.3, "centre_eV": -3.72, "lower_mark_eV": -6.6, "upper_mark_eV": -1.2}}, "states_at_the_fermi_level_per_eV_per_atom": 0.3, "mean_states_per_eV_per_atom_in_ranges_from_the_fermi_level": {"−1.5 to 0 eV": 0.48, "−0.3 to 0 eV": 0.34, "0 to 0.3 eV": 0.29, "0 to 1.5 eV": 0.26}, "shares_at_the_fermi_level_percent": {"Zr 4d": 64, "Si 3p": 15, "Cu 3d": 11, "the rest": 10}, "states_at_the_fermi_level_per_eV_per_atom_of_its_element": {"Zr 4d": 0.7, "Cu 3d": 0.092, "Si 3p": 0.13}}, "structure": {"cell": {"a": 3.701, "b": 3.84, "c": 23.479}, "sites": [["Zr", "2a", 0, 0, 0], ["Zr", "4j", 0.5, 0, 0.3549], ["Cu", "4i", 0, 0, 0.2513], ["Cu", "4j", 0.5, 0, 0.0955], ["Si", "4i", 0, 0, 0.4508], ["Si", "4j", 0.5, 0, 0.19]], "relaxed_in": "r²SCAN", "starting_structure": "a calculated one from the Alexandria database"}, "ground_state": {"method": "r²SCAN", "program": "our DFT code", "energy_above_hull_meV_per_atom": 0, "magnetic_order": "none"}, "notes_on_the_results": {"notes": ["Within 1.5 eV of the Fermi level the density of states, per eV and atom and averaged over about 0.1 eV, is highest (0.62) at the lower end of that range. Within 1.5 eV of the Fermi level it is lowest (0.12) at +0.70 eV."]}, "run_times": {"this_property": ["Our DFT code, r²SCAN single point with density of states (11 atoms, 10×10×10 k-mesh, 18×18×18 k-mesh for the density of states): 64 s on 16 vCPUs (AMD EPYC)."]}}